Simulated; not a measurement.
{"formula": "CrPaOsO6", "space_group": "P-31c", "property": "magnetic ground state among collinear orders", "method": {"name": "r²SCAN+U (U = 1 eV on Cr)", "program": "dft", "known_error": "On oxides and halides with a U in our tests, it told rightly whether a magnet has a net moment or is an antiferromagnet in 158 of 184, missed measured ordered moments by 0.3 μB on average, and gave an order to 10 of 11 that really have none."}, "notes": ["The moments are spins alone, and a site's is that within a sphere whose radius is about 0.4 of its atom's shortest bond. That holds only a third to three quarters of a 4d or 5d ion's spin.", "The values with spin–orbit coupling rest on a further run, with no atom moved and the spins started along c. All the others leave it out.", "Few compounds of Pa have been made, so a missing competing phase is likelier than usual.", "The ground state's two gaps alone don't show whether spin–orbit coupling has inverted the bands.", "The magnetic orders were compared without spin–orbit coupling, which is strong on Os, and can change which is lowest."], "caution": "Some of these results are doubtful; see the notes after them.", "values": {"magnetic_order": "ferrimagnetic", "kind_of_order_is_decided_in_this_method": false, "net_moment_μB_per_formula_unit": 1.0, "magnetisation_T": 0.11, "site_moments_μB": {"Cr": 2.38, "Os": -0.96, "O": -0.06}, "with_spin_orbit": {"sizes_of_spin_moments_μB": {"Cr": 2.38, "Os": 0.9}, "net_spin_moment_μB_per_formula_unit": 1.11}, "without_it_on_the_same_k_points": {"sizes_of_spin_moments_μB": {"Cr": 2.38, "Os": 0.96}, "net_spin_moment_μB_per_formula_unit": 1.0}, "list_of_orders": [{"order": "the ground state's order (spins opposed in all of the Cr–Os pairs at 3.74 Å, none of the Os–Os pairs at 4.33 Å and none of the Cr–Cr pairs at 5.28 Å)", "energy_meV_per_magnetic_atom": -91}, {"order": "spins opposed in 2/3 of the Cr–Os pairs at 3.74 Å, none of the Os–Os pairs at 4.33 Å and 2/3 of the Cr–Cr pairs at 5.28 Å", "energy_meV_per_magnetic_atom": -84}, {"order": "spins opposed in half of the Cr–Os pairs at 3.74 Å, all of the Os–Os pairs at 4.33 Å and 2/3 of the Cr–Cr pairs at 5.28 Å", "energy_meV_per_magnetic_atom": -63}, {"order": "parallel spins", "energy_meV_per_magnetic_atom": 0}]}, "structure": {"cell": {"a": 5.276, "c": 8.639}, "sites": [["Cr", "2c", "1/3", "2/3", 0.25], ["Pa", "2d", "2/3", "1/3", 0.25], ["Os", "2b", 0, 0, 0], ["O", "12i", 0.0267, 0.3361, 0.1249]], "relaxed_in": "r²SCAN+U (U = 1 eV on Cr)", "starting_structure": "a calculated one from the Alexandria database"}, "ground_state": {"method": "r²SCAN+U", "program": "dft", "energy_above_hull_meV_per_atom": 212}, "notes_on_the_results": {"notes": ["By their coarse meshes of k-points, the list's energies can be several meV off.", "The magnetic order is undecided, since the states that were compared may fill their orbitals differently. The values are for the one that ends lowest. Spins are opposed in all of the Cr–Os pairs at 3.73 Å and in none of the Os–Os pairs at 4.32 Å.", "This is the lowest state found from 13 collinear starts. The list's distances and energies, per Cr or Os atom, are from rougher runs with fewer k-points, on the structure relaxed from parallel spins. The list leaves out further states, from −59 up.", "In its magnetic order, a distortion strains the crystal by up to 0.8% and shifts atoms by up to 0.03 Å, which is averaged out in the structure that is given. Before that averaging, Os has 6 O (2 at 2.00, 2 at 2.02 and 2 at 2.03 Å).", "The electrons with a U may settle in several states, and this is the lowest that a search found in this cell. A run that starts from free atoms' orbitals, with high parallel spins, ends instead in a metal. That lies 6 meV per atom above the lowest state that a search of the orbitals finds, with both on a starting guess that a learned potential had relaxed and DFT hadn't. A second search, in the final magnetic order, lowered the energy by 3 meV per atom, so the magnetic orders were ranked with other orbitals, and the ranking is in doubt.", "The crystal has moments on Os, which has no U, and in our tests on such compounds so narrow a gap in r²SCAN+U was typically a seventh of HSE06's."]}}